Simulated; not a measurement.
{"series": "W in the voids of amorphous equal alloys of Ru", "what_changes": "the other metal", "about": "These values are gathered from the members' own records, and the series may have further members that aren't given here. A pair of members is compared in the methods that have both. The methods disagree on it if two put it in opposite orders, each by more than any stated margin, and it's otherwise too close to tell if one is within that margin. Signs are counted likewise. A percentage is null where the mean size is within the margin. Agreement between methods doesn't show that they're right.", "quantities": [{"quantity": "the mean solution energy of an extra atom that was put into a void, against its element, in eV", "methods_and_checks": ["Plane-wave PAW DFT, on paths that a learned potential proposed, in cells of 100 to 120 atoms that learned potentials quenched. The other methods are single points on them, and PBEsol's and RPBE's are scaled to their own volumes. This missed its check. In 16 scored cases in glasses of metals alone, the main method's mean barrier was on average 48% from the measured activation energy of diffusion (Hahn et al., 1987; Dörner and Mehrer, 1991; Sharma et al., 1994; Faupel et al., 2003; Rigoni et al., 2024), and too low in all, where our mark was 20%. So these single hops' barriers and rates shouldn't be taken for those of long-range diffusion. Changes between guests in one glass were off by a mean of 0.18 eV, or 65% of their measured size, and 8 of the 8 over 0.3 eV had the right sign. Ag's mean barrier in CuZr was 32% over a doubtful measurement that we had set aside beforehand. No solution energy was checked. Sites differ, so in nitrides and carbides a case's mean solution energy has a standard error of about 0.24 eV (34% of its typical size), and its mean barrier one of 0.23 eV (18%). In other hosts those are 0.16 eV (26%) and 0.18 eV (16%)."], "members": [{"member": "amorphous Ru₅₀Ti₅₀", "note": "5 of 6 places gave a value. In 1 of 6 places it took a host atom's site. Its record has doubts on 1 of 6 places.", "PBEsol": 0.78, "RPBE": 0.8}, {"member": "amorphous Ru₅₀Zr₅₀", "note": "In 2 of 6 places it took a host atom's site. Its record has doubts on 1 of 6 places.", "r²SCAN": 1.13, "PBEsol": 0.97, "RPBE": 1.0}, {"member": "amorphous Ru₅₀Ta₅₀", "note": "In 2 of 6 places it took a host atom's site. Its record has doubts on 1 of 6 places.", "r²SCAN": 1.07, "PBEsol": 0.87, "RPBE": 0.92}]}, {"quantity": "the mean barrier of the lowest single hop that was found from where it came to rest, in eV", "methods_and_checks": ["Plane-wave PAW DFT, on paths that a learned potential proposed, in cells of 100 to 120 atoms that learned potentials quenched. The other methods are single points on them, and PBEsol's and RPBE's are scaled to their own volumes. This missed its check. In 16 scored cases in glasses of metals alone, the main method's mean barrier was on average 48% from the measured activation energy of diffusion (Hahn et al., 1987; Dörner and Mehrer, 1991; Sharma et al., 1994; Faupel et al., 2003; Rigoni et al., 2024), and too low in all, where our mark was 20%. So these single hops' barriers and rates shouldn't be taken for those of long-range diffusion. Changes between guests in one glass were off by a mean of 0.18 eV, or 65% of their measured size, and 8 of the 8 over 0.3 eV had the right sign. Ag's mean barrier in CuZr was 32% over a doubtful measurement that we had set aside beforehand. No solution energy was checked. Sites differ, so in nitrides and carbides a case's mean solution energy has a standard error of about 0.24 eV (34% of its typical size), and its mean barrier one of 0.23 eV (18%). In other hosts those are 0.16 eV (26%) and 0.18 eV (16%)."], "members": [{"member": "amorphous Ru₅₀Ti₅₀", "note": "5 of 6 places gave a value. In 1 of 6 places it took a host atom's site. Its record has doubts on 1 of 6 places.", "r²SCAN": 1.19, "PBEsol": 1.26, "RPBE": 1.16}, {"member": "amorphous Ru₅₀Zr₅₀", "note": "In 2 of 6 places it took a host atom's site. Its record has doubts on 1 of 6 places.", "r²SCAN": 1.01, "PBEsol": 1.18, "RPBE": 1.0}, {"member": "amorphous Ru₅₀Ta₅₀", "note": "In 2 of 6 places it took a host atom's site. Its record has doubts on 1 of 6 places.", "r²SCAN": 1.45, "PBEsol": 1.5, "RPBE": 1.36}], "agreement": {"margin": 0.05, "all methods": {"on_each_member's_sign": {"agree": 3, "disagree": 0}, "on_each_pair's_order": {"agree": 3, "disagree": 0}}, "PBEsol against r²SCAN": {"on_each_member's_sign": {"agree": 3, "disagree": 0}, "on_each_pair's_order": {"agree": 3, "disagree": 0}, "mean_difference": 0.0967, "mean_absolute_difference_as_percent_of_the_mean_size": 7.9, "mean_absolute_difference_in_changes_between_members_as_percent_of_their_mean_size": 27.3}, "RPBE against r²SCAN": {"on_each_member's_sign": {"agree": 3, "disagree": 0}, "on_each_pair's_order": {"agree": 3, "disagree": 0}, "mean_difference": -0.0433, "mean_absolute_difference_as_percent_of_the_mean_size": 3.6, "mean_absolute_difference_in_changes_between_members_as_percent_of_their_mean_size": 18.2}}}, {"quantity": "the mean energy at that hop's top, against the guest's element, in eV", "methods_and_checks": ["Plane-wave PAW DFT, on paths that a learned potential proposed, in cells of 100 to 120 atoms that learned potentials quenched. The other methods are single points on them, and PBEsol's and RPBE's are scaled to their own volumes. This missed its check. In 16 scored cases in glasses of metals alone, the main method's mean barrier was on average 48% from the measured activation energy of diffusion (Hahn et al., 1987; Dörner and Mehrer, 1991; Sharma et al., 1994; Faupel et al., 2003; Rigoni et al., 2024), and too low in all, where our mark was 20%. So these single hops' barriers and rates shouldn't be taken for those of long-range diffusion. Changes between guests in one glass were off by a mean of 0.18 eV, or 65% of their measured size, and 8 of the 8 over 0.3 eV had the right sign. Ag's mean barrier in CuZr was 32% over a doubtful measurement that we had set aside beforehand. No solution energy was checked. Sites differ, so in nitrides and carbides a case's mean solution energy has a standard error of about 0.24 eV (34% of its typical size), and its mean barrier one of 0.23 eV (18%). In other hosts those are 0.16 eV (26%) and 0.18 eV (16%)."], "members": [{"member": "amorphous Ru₅₀Ti₅₀", "note": "5 of 6 places gave a value. In 1 of 6 places it took a host atom's site. Its record has doubts on 1 of 6 places.", "r²SCAN": 2.17, "PBEsol": 2.03, "RPBE": 1.96}, {"member": "amorphous Ru₅₀Zr₅₀", "note": "In 2 of 6 places it took a host atom's site. Its record has doubts on 1 of 6 places.", "r²SCAN": 2.14, "PBEsol": 2.14, "RPBE": 2.0}, {"member": "amorphous Ru₅₀Ta₅₀", "note": "In 2 of 6 places it took a host atom's site. Its record has doubts on 1 of 6 places.", "r²SCAN": 2.51, "PBEsol": 2.37, "RPBE": 2.28}], "agreement": {"margin": 0.05, "all methods": {"on_each_member's_sign": {"agree": 3, "disagree": 0}, "on_each_pair's_order": {"agree": 2, "disagree": 0, "too_close_to_tell": 1}}, "PBEsol against r²SCAN": {"on_each_member's_sign": {"agree": 3, "disagree": 0}, "on_each_pair's_order": {"agree": 2, "disagree": 0, "too_close_to_tell": 1}, "mean_difference": -0.0933, "mean_absolute_difference_as_percent_of_the_mean_size": 4.1, "mean_absolute_difference_in_changes_between_members_as_percent_of_their_mean_size": 37.8}, "RPBE against r²SCAN": {"on_each_member's_sign": {"agree": 3, "disagree": 0}, "on_each_pair's_order": {"agree": 2, "disagree": 0, "too_close_to_tell": 1}, "mean_difference": -0.193, "mean_absolute_difference_as_percent_of_the_mean_size": 8.5, "mean_absolute_difference_in_changes_between_members_as_percent_of_their_mean_size": 24.3}}}]}